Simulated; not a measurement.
{"formula": "Zr2Zn", "space_group": "I4/mmm", "property": "core-level shift in X-ray photoemission", "of": {"line": "Zn 2p", "reference": "zinc, in space group 194"}, "method": {"name": "r²SCAN without spin–orbit coupling, with a core electron lifted to the Fermi level on one atom in a supercell of 27 atoms, and the valence electrons relaxed (ΔSCF). Our own script subtracts the reference crystal's result", "program": "VASP 6.6.1", "known_error": "In our tests on 43 lines of metals it missed the measured shifts by 0.3 eV on average, and Pd's and Pt's in intermetallics were about 0.6 too high."}, "notes": ["A positive shift is a higher binding energy than the reference's. The initial-state part is from the level's depth in the ground state, and the screening part is positive where the hole is screened less well than in the reference. Satellites, vibrations and surfaces are left out.", "The level's depth is from the crystal's own cell, and the screening part from two runs of the supercell with the same settings, with the hole and without. There the hole's atom is a species of its own, and the others may have softer PAW files.", "The reference was calculated at its measured structure."], "structure": {"cell": {"a": 3.289, "c": 11.32}, "sites": [["Zr", "4e", 0, 0, 0.3439], ["Zn", "2a", 0, 0, 0]], "relaxed_in": "r²SCAN", "starting_structure": "a calculated one from the Materials Project"}, "values": {"binding_energy_from_the_fermi_level_eV": 1021.18, "binding_energy_shift_eV": -0.62, "initial_state_part_eV": -0.36, "screening_part_eV": -0.27, "counted_from": "the Fermi level", "reference_counted_from": "the Fermi level"}, "ground_state": {"method": "r²SCAN", "program": "our DFT code", "energy_above_hull_meV_per_atom": 18, "magnetic_order": "none"}, "run_times": {"this_property": ["VASP, r²SCAN ground state with its core levels, 2 runs: 24 s (2 atoms, 8,750 k-points) and 67 s (3 atoms, 3,200 k-points) on 16 vCPUs (AMD EPYC).", "VASP, r²SCAN ΔSCF core-level binding energy from a ground state and a core-hole run, 2 runs: 4.3 min (36 atoms, 4×4×4 k-mesh) and 4.5 min (27 atoms, 75 k-points) on 16 vCPUs.", "Together these used 2.7 vCPU-hours.", "Its runs, timed or not, include those on its reference."]}}